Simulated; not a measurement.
{"formula": "LiAgNiF4", "space_group": "Imma", "property": "magnetic ground state among collinear orders", "method": {"name": "r²SCAN+U (U = 2.4 eV on Ni)", "program": "dft", "known_error": "On oxides and halides with a U in our tests, it told rightly whether a magnet has a net moment or is an antiferromagnet in 158 of 184, missed measured ordered moments by 0.3 μB on average, and gave an order to 10 of 11 that really have none. Its competing phases and elements may have used any of our builds. Put on one zero, their energies agreed within 0.13 meV per atom in nine of ten, but about one magnetic run in fifty ended in another state."}, "notes": ["The moments are spins alone, and a site's is that within a sphere whose radius is about 0.4 of its atom's shortest bond.", "In our tests on five chlorides and bromides, the gap in r²SCAN with a U was up to 1.5 eV too narrow. We have tested no fluoride, whose gap may be several eV too narrow."], "caution": "Some of these results are doubtful; see the notes after them.", "values": {"magnetic_order": "antiferromagnetic", "kind_of_order_is_decided_in_this_method": true, "net_moment_μB_per_formula_unit": 0.0, "site_moments_μB": {"Ni": [1.75, -1.75]}, "list_of_orders": [{"order": "the ground state's order (spins opposed in all of the Ni–Ni pairs at 3.17 Å, none at 5.62 Å and none at 5.72 Å)", "energy_meV_per_magnetic_atom": -0.6}, {"order": "spins opposed in all of the Ni–Ni pairs at 3.17 Å, half at 5.62 Å and all at 5.72 Å", "energy_meV_per_magnetic_atom": -0.6}, {"order": "spins opposed in half of the Ni–Ni pairs at 3.17 Å, half at 5.62 Å and all at 5.72 Å", "energy_meV_per_magnetic_atom": -0.6}, {"order": "spins opposed in half of the Ni–Ni pairs at 3.17 Å, half at 5.62 Å and none at 5.72 Å", "energy_meV_per_magnetic_atom": -0.5}, {"order": "parallel spins", "energy_meV_per_magnetic_atom": 0}]}, "structure": {"cell": {"a": 5.721, "b": 6.335, "c": 9.664}, "sites": [["Li", "4c", 0.25, 0.25, 0.25], ["Ag", "4e", 0, 0.25, 0.6708], ["Ni", "4a", 0, 0, 0], ["F", "8h", 0, 0.0472, 0.2047], ["F", "8i", 0.2245, 0.25, 0.0048]], "relaxed_in": "r²SCAN+U (U = 2.4 eV on Ni)", "starting_structure": "a calculated one from the Alexandria database"}, "ground_state": {"method": "r²SCAN+U", "program": "dft", "energy_above_hull_meV_per_atom": 66}, "notes_on_the_results": {"notes": ["By their coarse meshes of k-points, the list's energies can be several meV off.", "The lowest orders that were compared lie within 1 meV per magnetic atom of each other, so in this method the crystal would order only below about 10 K, if at all, unless other pairs of spins couple more strongly.", "Spins are opposed in all of the Ni–Ni pairs at 3.17 Å. The spins form alternating (010) layers, 3.2 Å apart.", "This is the lowest state found from nine collinear starts. The list's distances and energies, per Ni, are from rougher runs with fewer k-points, on the structure relaxed from parallel spins. With the full k-points, and relaxed only where that promised a gain, this state lies 0.6 meV per Ni below parallel spins. Relaxing this order promised next to no gain, so its structure is the one to which the parallel start relaxed. The list leaves out further states, from −0.4 up."]}}